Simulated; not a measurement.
{"formula": "RbAsIF3", "space_group": "P-1", "property": "orbital make-up of the electronic states", "method": {"name": "r²SCAN, with Löwdin's projections of the states", "program": "our DFT code", "known_error": "In our tests on 61 crystals, our DFT code and VASP agreed within 0.05 eV on a centre and 1 point on a share nine times in ten, but another choice of orbitals often changes a share by 10 to 60% of itself, and typically moves a centre by 0.1 eV, or by 0.3 for an early metal's d and 0.7 for a metal's p."}, "notes": ["Our DFT code projects the states on free atoms' orbitals, made orthogonal by Löwdin's method, and our own script averages over energy, so counts and shares are approximate.", "A shell's centre is the mean energy of the middle 80% of its filled states, over all its element's atoms, and its marks are the means around their 10% and 90% points. Its count includes its share of the bonds, so a formally empty shell has one too.", "What a shell has below the lowest energy that is counted, as in the 2s bands of N, O and F, is left out, so its count can be short.", "Energies are from the valence-band top, and states are counted down to −12 eV, or −17 for Rb 4p and As 4s. A shell may have gaps between its marks, so its centre is a mean and needn't be a level. Weight in a distant band can pull a mark far out, and the centre too.", "The shares of the highest filled and the lowest empty state are means over any states that are degenerate with them. Those within 0.3 eV can differ, since a flatter band nearby can outweigh that state.", "The rest of the states lies in shells that aren't named, such as most elements' outer s, or in no orbital, as between the atoms. Most metals' empty p shells aren't projected on, so their neighbours' counts and shares take in part of that weight.", "These states are calculated without spin–orbit coupling, which would split I 5p and Rb 4p.", "The remaining notes are on the crystal's structure and ground state.", "The gap of a halide in r²SCAN is typically 25 to 35% too narrow, by our tests.", "With spin–orbit coupling a gap in r²SCAN is usually too narrow, so it needn't be nearer the real one than the gap without."], "caution": "The crystal's structure or ground state is in some doubt; see the notes after the results.", "values": {"filled_shells": {"Rb 4p": {"electrons_per_atom": 6.0, "centre_eV": -9.76, "lower_mark_eV": -9.8, "upper_mark_eV": -9.7}, "As 4s": {"electrons_per_atom": 1.6, "centre_eV": -8.34, "lower_mark_eV": -11.5, "upper_mark_eV": -2.0}, "As 4p": {"electrons_per_atom": 1.5, "centre_eV": -5.38, "lower_mark_eV": -7.4, "upper_mark_eV": -1.5}, "I 5p": {"electrons_per_atom": 5.5, "centre_eV": -0.73, "lower_mark_eV": -1.6, "upper_mark_eV": -0.2}, "F 2p": {"electrons_per_atom": 5.6, "centre_eV": -5.24, "lower_mark_eV": -7.7, "upper_mark_eV": -3.9}}, "shares_within_0.3_eV_of_the_valence_band_top_percent": {"I 5p": 87, "As 4s": 5, "F 2p": 4, "As 4p": 3, "the rest": 1}, "shares_within_0.3_eV_of_the_conduction_band_bottom_percent": {"As 4p": 63, "F 2p": 13, "I 5p": 5, "As 4s": 1, "the rest": 17}, "shares_of_the_highest_filled_state_percent": {"I 5p": 88, "As 4s": 6, "F 2p": 4, "As 4p": 2, "the rest": 1}, "shares_of_the_lowest_empty_state_percent": {"As 4p": 60, "F 2p": 12, "I 5p": 3, "As 4s": 1, "the rest": 25}}, "structure": {"cell": {"a": 5.256, "b": 8.018, "c": 8.079, "alpha": 65.88, "beta": 79.46, "gamma": 73.3}, "sites": [["Rb", "2i", 0.1335, 0.1836, 0.1356], ["As", "2i", 0.3381, 0.5914, 0.2771], ["I", "2i", 0.2573, 0.1895, 0.6163], ["F", "2i", 0.1564, 0.5174, 0.1675], ["F", "2i", 0.335, 0.8011, 0.0762], ["F", "2i", 0.3602, 0.5267, 0.8067]], "relaxed_in": "r²SCAN", "starting_structure": "a calculated one from the Alexandria database"}, "ground_state": {"method": "r²SCAN", "program": "our DFT code", "energy_above_hull_meV_per_atom": 0, "magnetic_order": "none"}, "notes_on_the_results": {"notes": ["The highest energy at which Rb 4p holds most of the states is −9.57 eV, and the next band begins 2.55 eV above that.", "The remaining notes are on the crystal's structure and ground state.", "The crystal's relaxation moved far from the starting structure."]}, "run_times": {"this_property": ["Our DFT code, r²SCAN single point with density of states (12 atoms, 80 k-points, 704-point k-mesh for the density of states): 59 s on 16 vCPUs (Intel Xeon)."]}}